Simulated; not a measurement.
{"formula": "CsTl2AcCl6", "space_group": "R3", "property": "band gap", "method": {"name": "HSE06, without phonons or spin–orbit coupling, but for the values that name the coupling", "program": "dft", "known_error": "In our tests on ten halides of Tl or Pb, HSE06 without spin–orbit coupling missed the measured gap by 0.3 eV on average, either way."}, "notes": ["The change that spin–orbit coupling makes to the gap is from HSE06 made self-consistent with it.", "In our tests on five halides of Tl or Pb, HSE06's gap with the coupling was 0.4 to 1.0 eV narrower than the measured one.", "Coordinates of k are in the reciprocal axes of the conventional cell."], "caution": "The crystal's structure or ground state is in some doubt; see the notes after the results.", "structure": {"cell": {"a": 8.202, "c": 18.817}, "sites": [["Cs", "3a", 0, 0, 0], ["Tl", "3a", 0, 0, 0.2324], ["Tl", "3a", 0, 0, 0.7521], ["Ac", "3a", 0, 0, 0.5276], ["Cl", "9b", 0.0458, 0.7151, 0.1266], ["Cl", "9b", 0.0917, 0.3893, 0.298]], "relaxed_in": "r²SCAN+rVV10", "starting_structure": "a calculated one from the Alexandria database"}, "values": {"band_gap_eV": 5.1, "gap_type": "indirect", "valence_top_at": "Γ", "conduction_bottom_at": "zone-boundary point k = (0, 0.5, 1)", "least_direct_gap_eV": 5.32, "least_direct_gap_at": "zone-boundary point k = (0, 0.5, 1)", "band_gap_with_spin_orbit_eV": 4.74, "least_direct_gap_with_spin_orbit_eV": 4.95}, "ground_state": {"method": "r²SCAN+rVV10", "program": "dft", "energy_above_hull_meV_per_atom": 94, "band_gap_eV": 4.53, "band_gap_with_spin_orbit_eV": 4.16, "magnetic_order": "none"}, "notes_on_the_results": {"notes": ["The remaining notes are on the crystal's structure and ground state.", "The crystal's relaxation moved far from the starting structure."]}, "run_times": {"this_property": ["HSE06 single point with band energies, 2 runs (10 atoms, 16 k-points): 10 s (bands at 1 k-point) and 33 s (bands at 2 k-points) on 16 vCPUs.", "HSE06+SOC single point with band energies (10 atoms, 16 k-points, bands at 1 k-point): 4.3 min on 32 vCPUs (Intel Xeon).", "Together these used 2.5 vCPU-hours."]}}